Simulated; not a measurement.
{"formula": "SrCa2Se3", "space_group": "P-3m1", "property": "point defect", "of": {"defect": "interstitial Ca"}, "method": {"name": "DD-RSH-CAM supercell at one k-point, with the atoms held where r²SCAN+rVV10 left them after a search in PBEsol, and corrected for its size", "program": "VASP 6.6.1, with our DFT code for the band gap and the permittivities, and pydefect 0.10.1 for the correction"}, "notes": ["Charges from +2 to −2 were calculated, in a supercell of 54 atoms whose images lie 12.8 Å apart. There, at one mean-value k-point, away from Γ, VASP relaxed eleven defect structures with PBEsol, and then, with r²SCAN+rVV10, the best at each charge that the defect held. A relaxation stops, often at its first step in the second functional, once it is predicted to gain under 4 meV more in the first or 8 meV in the second, and that gain is counted. One that runs out of steps may have up to 50 meV left. The size correction (after Kumagai and Oba) uses a static permittivity of 10.6 to 10.7 by axis.", "Only its likeliest places were calculated, so a lower one may have been missed.", "The remaining notes are on the crystal's structure and ground state.", "The gap in r²SCAN+rVV10 is typically 20 to 30% too narrow, by our tests."], "caution": "Some of these results are doubtful; see the notes after them.", "structure": {"cell": {"a": 4.255, "c": 10.437}, "sites": [["Sr", "1a", 0, 0, 0], ["Ca", "2d", "1/3", "2/3", 0.3388], ["Se", "1b", 0, 0, 0.5], ["Se", "2d", "1/3", "2/3", 0.8217]], "relaxed_in": "r²SCAN+rVV10", "starting_structure": "a calculated one from the Open Quantum Materials Database"}, "values": {"stable_charges": null, "transition_levels": null}, "ground_state": {"method": "r²SCAN+rVV10", "program": "our DFT code", "energy_above_hull_meV_per_atom": 9, "magnetic_order": "none"}, "notes_on_the_results": {"notes": ["VASP then ran DD-RSH-CAM on three of the defect's structures and on the perfect cell, with the atoms held. Those are the states that were stable in r²SCAN or might become so, and the hybrid hasn't tested any other charge. The valence-band top is the perfect cell's highest level, moved by r²SCAN's step from its k-point to the true top, and the gap of 3.6 eV is DD-RSH-CAM's by our DFT code. DD-RSH-CAM's share of exact exchange falls from 100% at short range to 20% at long range, which is the inverse of the crystal's electronic permittivity, and is half way between at 0.4 Å.", "Its levels in DD-RSH-CAM aren't settled, since at a charge of 0 a carrier has a wide orbital, which in so small a cell gains up to 0.3 eV too much by exchange with itself.", "Counting from the valence-band top, the study from r²SCAN+rVV10's energies, in HSE06's gap of 3.0 eV, has (+2/+1) shallow, about 0.19 eV from the conduction-band bottom by a hydrogen-like model; (+1/0) shallow, about 0.047 eV from the conduction-band bottom by a hydrogen-like model.", "These further numbers aren't settled. A state at a charge of +1 isn't counted, since some of the charge is in a band. If it is counted, then by DD-RSH-CAM's own states, at +2, +1 and 0, (+2/+1) lies 0.46 eV below the conduction-band bottom. The energy of so spread an electron depends on the cell. At its one k-point, the perfect crystal's lowest empty level lies 0.42 eV above the conduction-band bottom, and the electron gains up to 0.32 eV by exchange with itself."], "on_the_method": {"known_error": "This sort of defect wasn't checked systematically, but donors' levels deeper than 0.1 eV were 0.4 eV from measured ones on average, and anion vacancies' 0.2 eV."}}, "run_times": {"this_property": ["Our DFT code, r²SCAN DFPT permittivity and Born charges with their ground state (6 atoms, 81 k-points, further k-points of its own for the field's response): 33 s on 4 vCPUs (AMD EPYC).", "Our DFT code, RPA@r²SCAN dielectric matrix at one q-point with its ground state (6 atoms, 4 k-points, 683 empty bands, 150 eV screening cutoff): 10 s on 16 vCPUs (Intel Xeon).", "Our DFT code, DD-RSH-CAM single point (6 atoms, 81 k-points): 26 s on 16 vCPUs (Intel Xeon).", "Our DFT code, DD-RSH-CAM's screened stand-in single point with band energies (6 atoms, 81 k-points, bands at 1 k-point): 21 s on 16 vCPUs (AMD EPYC).", "Our DFT code, r²SCAN single point, 2 runs (6 atoms): 6 s (81 k-points) and 8 s (243 k-points) on 4 vCPUs (AMD EPYC).", "Our DFT code, r²SCAN single point with band energies, 2 runs (6 atoms, 81 k-points): 7 s (bands at 11 k-points) and 13 s (bands at 58 k-points) on 4 vCPUs (AMD EPYC).", "Our DFT code, HSE06 single point with band energies (6 atoms, 81 k-points, bands at 1 k-point): 24 s on 16 vCPUs (AMD EPYC).", "Our DFT code, r²SCAN single point with band energies (6 atoms, 144 k-points, bands at 4 k-points): 8 s on 4 vCPUs (Intel Xeon).", "Our DFT code, r²SCAN DFPT Γ-point phonons, permittivity and Born charges with their ground state (6 atoms, 81 k-points, further k-points of its own for the field's response): 14 s on 16 vCPUs (AMD EPYC).", "pydefect, finite-size charge corrections, 11 runs: 2 to 4 s each on 4 vCPUs, summing to 27 s.", "Its runs, timed or not, include those on the perfect crystal, and the semilocal search for the defect's structures."]}}